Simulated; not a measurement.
{"formula": "SrSbO2F", "space_group": "P2_1/m", "property": "lattice thermal conductivity", "of": {"temperature_K": 600}, "method": {"name": "the phonons' Boltzmann equation with three-phonon, four-phonon and isotope scattering, and wave-like tunnelling between branches, on forces from r²SCAN", "program": "The DFT code, phono3py 4.13 and FourPhonon 1.3, with our own scripts for the force constants", "known_error": "In our tests near 300 K, some in PBEsol, crystals that were too anharmonic for this method or had imaginary modes came out at 0.3 to 4 times the measured value."}, "notes": ["The crystal is taken as perfectly ordered, and any mixing of its elements on one kind of site, as in a solid solution, would usually lower the conductivity, and greatly if their masses differ widely.", "An element's sites are numbered in the order in which the structure lists them.", "Wavevectors q are in the reciprocal axes of the conventional cell.", "The values leave out spin–orbit coupling.", "The remaining notes are on the crystal's structure and ground state.", "The gap in r²SCAN is typically 20 to 30% too narrow, by our tests."], "caution": "Some of these results are doubtful; see the notes after them.", "structure": {"cell": {"a": 6.42, "b": 4.056, "c": 7.772, "beta": 111.01}, "sites": [["Sr", "2e", 0.225, 0.25, 0.4557], ["Sb", "2e", 0.1766, 0.25, 0.9367], ["O", "2e", 0.0152, 0.25, 0.6752], ["O", "2e", 0.9462, 0.25, 0.0657], ["F", "2e", 0.5643, 0.25, 0.3882]], "relaxed_in": "r²SCAN", "starting_structure": "a calculated one from the Alexandria database"}, "values": {"conductivity_W_per_m_K": null}, "ground_state": {"method": "r²SCAN", "program": "dft", "energy_above_hull_meV_per_atom": 59, "magnetic_order": "none"}, "notes_on_the_results": {"notes": ["The conductivity isn't settled, since at 600 K the calculated widths of its phonons are on average 12.1% of their frequencies, and we trust this perturbation theory only up to 8%. Without four-phonon scattering, whose calculated rates are unsure once they are so high, the mean width would be 7.6%. The fitted force constants give no imaginary phonon.", "The solution itself came to 1.31 W/(m K), as a mean over directions. That and the figures below may be far off, and count as no values. In our tests, crystals that were too anharmonic mostly came out at 0.4 to 0.9 times their measured conductivities, but CuI at 4 times. The force constants were fitted to the forces in 142 randomly displaced supercells, with Born charges found by perturbation theory with r²SCAN.", "By direction, the solution came to 0.86 W/(m K) along a, 2.04 along b and 1.16 along c, and its principal values are 0.71, 1.19 and 2.04. The lowest lies 14° from the normal to b and c.", "The heat capacity is 2.09 MJ/(m³ K). In displacements as large as classical thermal motion's, the cubic forces are 23% of the harmonic ones. The strongest bonds set that figure, which says little of a loosely held atom. Over all the modes, most of which carry little heat, the phonons' widths are on average 12.1% of their frequencies, and would be 7.6% without four-phonon scattering. Four-phonon collisions make 27% of the scattering of those that carry the heat.", "Half of the heat is carried by phonons below 50 cm⁻¹, and nine tenths below 388, in a spectrum that reaches 721. Half is carried by free paths of over 4.2 nm, in modes that hold 1.9% of the heat capacity. Half is carried by phonons that are faster than 2.3 km/s, and half by those that live longer than 2.0 ps. These medians follow whichever modes still carry the heat, so more scattering can raise them. Those figures are of the mean over directions. In the worst one, half of the heat is carried by modes that hold 0.20% of the heat capacity, and the carriers' velocities have a median component that way of 1.4 km/s, and their lifetimes a median of 5.5 ps. In the best, those are 2.7%, 2.1 km/s and 0.97 ps.", "By frequency, in steps of 100 cm⁻¹ from zero, the shares of the heat are 69, 14, 3, 5, 4 and 4%, with 1% above 600. By branch, counted from the lowest at each wavevector, the first 6 carry 12, 35, 13, 5, 4 and 3%, and the other 24 together 28%.", "These are the 8 modes with the largest shares of the heat on this mesh of 945 wavevectors, each with its number of equivalent wavevectors, its frequency, speed and lifetime, and their joint share: branch 2 at q = (1/9, 0, −1/7), ×2, 18 cm⁻¹, 2.4 km/s, 82 ps, 4.8%; branch 2 at q = (1/9, 0, 0), ×2, 14 cm⁻¹, 2.2 km/s, 72 ps, 3.1%; branch 2 at q = (0, 0, 1/7), ×2, 17 cm⁻¹, 2.6 km/s, 45 ps, 2.9%; branch 2 at q = (0, 1/15, 0), ×2, 15 cm⁻¹, 2.7 km/s, 40 ps, 2.4%; branch 2 at q = (1/9, 1/15, −1/7), ×4, 22 cm⁻¹, 2.5 km/s, 16 ps, 1.6%; branch 2 at q = (0, 1/15, 1/7), ×4, 22 cm⁻¹, 2.5 km/s, 14 ps, 1.4%; branch 1 at q = (1/9, 0, 0), ×2, 6 cm⁻¹, 1.3 km/s, 68 ps, 1.1%; branch 1 at q = (1/9, 1/15, 0), ×4, 15 cm⁻¹, 2.3 km/s, 14 ps, 1.1%. The modes nearest Γ also stand for the longer waves that the mesh misses, so their shares, and those of the lowest frequencies, depend on the mesh. The four-phonon rates are sampled at random, so the lifetime and share of a mode that is scattered mostly that way can be far off.", "It would be 35% higher without four-phonon scattering, the same with one isotope of each element, and 1% lower by relaxation times, which treat every collision as resisting the flow. Tunnelling between modes gives 30% of it, or 0.39 W/(m K), which is left out of the shares of the heat above. Our own correction for the longest sound waves, which phono3py's mesh samples poorly, gives 8% of the conductivity. In grains of 100 nm, whose walls scatter every phonon, it is 1.16 W/(m K), or 89% as much. That includes 0.39 W/(m K) of tunnelling, which was calculated again with the walls' scattering added to the modes' widths. Of the heat in those grains, tunnelling aside, half is carried below 61 cm⁻¹ and nine tenths below 418, and the lowest three branches carry 53%. With tunnelling, the conductivity within such a grain is 0.73 W/(m K) along a, 1.92 along b and 0.96 along c. Tunnelling isn't calculated again for the mean values without four-phonon scattering and with one isotope of each element, but is held at 0.39 W/(m K).", "By the fitted force constants, the lowest optical mode at Γ is 44 cm⁻¹, moving the atoms mostly along a, with 37% of its kinetic energy on Sb, 36% on Sr and 19% on O (13% on O2); and the lowest mode of the waves that double the cell, at q = (1/2, 0, 0), is 21 cm⁻¹, moving the atoms mostly along c, with 51% of its kinetic energy on Sb, 32% on Sr and 14% on O. Under 40 cm⁻¹ the fit can be off by tens of cm⁻¹, and can hide a weak instability. A mode can be low because its atoms are heavy, so these shares needn't show which atom is held most loosely.", "At 600 K its phonons are strongly damped. Heat then also shifts their frequencies, which is left out, and can change the value by a third or more.", "A separate calculation of its harmonic spectrum, by frozen waves, found no imaginary mode at its own wavevectors."]}, "run_times": {"this_property": ["Drawing of randomly displaced supercells: 2 s on 4 vCPUs (Intel Xeon).", "r²SCAN single point, 124 runs: from 13 s (30 atoms, 4 k-points) to 51 s (40 atoms, 2×2×2 k-mesh) on 4 vCPUs (Intel Xeon), summing to 59 min.", "r²SCAN single point, 22 runs (50 atoms): from 6 s to 30 s (both of those: 2×2×2 k-mesh) on 16 vCPUs, summing to 6.3 min.", "r²SCAN DFPT permittivity and Born charges with their ground state (10 atoms, 50 k-points, further k-points of its own for the field's response): 8 s on 16 vCPUs (AMD EPYC).", "phono3py and FourPhonon, phonon Boltzmann transport with three-phonon scattering and randomly sampled four-phonon processes, after a fit of force constants to given forces (10 atoms, 945 three-phonon q-points): 6.0 min on 16 vCPUs (AMD EPYC).", "Together these used 7.3 vCPU-hours."]}}